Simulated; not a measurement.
{"formula": "Na2Al2Te3S", "space_group": "C2", "property": "Bader charges", "method": {"name": "r²SCAN+rVV10, with Bader's analysis of the density", "program": "our DFT code", "known_error": "In our tests on over 100 crystals, our DFT code's and VASP's mean charges of an element differed by 0.01 e in the median, and by about 0.3 e at most, in perchlorates, where our DFT code's match a calculation with all the electrons."}, "notes": ["A Bader charge is not an oxidation state: in a salt it's usually smaller, and in an alloy it also counts how the atoms share the space.", "Our own script averages the atoms' charges, and gives any maximum of the density on a bond between two like atoms of a non-metal or metalloid to those atoms.", "The values leave out spin–orbit coupling.", "The remaining notes are on the crystal's structure and ground state.", "The gap in r²SCAN+rVV10 is typically 20 to 30% too narrow, by our tests."], "values": {"mean_charges_e": {"Na": 0.85, "Al": 2.12, "Te": -1.44, "S": -1.62}, "mean_basin_volumes_Å3": {"Na": 10.9, "Al": 7.3, "Te": 54.1, "S": 39.2}}, "structure": {"cell": {"a": 11.656, "b": 7.054, "c": 6.856, "beta": 122.37}, "sites": [["Na", "4c", 0.0936, 0, 0.8271], ["Al", "4c", 0.1172, 0.5416, 0.3831], ["Te", "2a", 0, 0.3438, 0], ["Te", "4c", 0.2497, 0.288, 0.7051], ["S", "2b", 0, 0.7107, 0.5]], "relaxed_in": "r²SCAN+rVV10", "starting_structure": "a calculated one from the Open Quantum Materials Database"}, "ground_state": {"method": "r²SCAN+rVV10", "program": "our DFT code", "energy_above_hull_meV_per_atom": 17, "magnetic_order": "none"}, "run_times": {"this_property": ["Our DFT code, r²SCAN+rVV10 single point with Bader charges (8 atoms, 180 k-points): 37 s on 4 vCPUs (Intel Xeon)."]}}